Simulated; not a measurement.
{"formula": "CoIr2Se6", "space_group": "Pnnm", "property": "band gap", "method": {"name": "HSE06, without phonons or spin–orbit coupling, but for the values that name the coupling", "program": "dft", "known_error": "In our tests HSE06 closed several narrow gaps, of up to 0.3 eV, and an optical one of 0.75 eV. A zero can also be false where the real crystal has a lower symmetry."}, "notes": ["The calculation keeps the crystal's symmetry, so it could miss a gap that needs orbitals or charges to order, or atoms to pair."], "structure": {"cell": {"a": 5.025, "b": 6.304, "c": 10.771}, "sites": [["Co", "2a", 0, 0, 0], ["Ir", "4f", 0, 0.5, 0.1785], ["Se", "4g", 0.2448, 0.3224, 0], ["Se", "8h", 0.2387, 0.3244, 0.3484]], "relaxed_in": "r²SCAN", "starting_structure": "a calculated one from the Alexandria database"}, "values": {"band_gap_eV": 0.0, "band_gap_with_spin_orbit_eV": 0.0}, "ground_state": {"method": "r²SCAN", "program": "dft", "energy_above_hull_meV_per_atom": 83, "band_gap_eV": 0.0, "band_gap_with_spin_orbit_eV": 0.0, "magnetic_order": "none"}, "notes_on_the_results": {"notes": ["When HSE06 is made self-consistent with spin–orbit coupling, there is still no gap."]}, "run_times": {"this_property": ["HSE06 single point with band energies (18 atoms, 64 k-points, bands at 6 k-points): 69 s on 32 vCPUs (Intel Xeon).", "HSE06 single point (18 atoms, 64 k-points): 64 s on 32 vCPUs (Intel Xeon).", "r²SCAN+SOC single point with band energies (18 atoms, 80 k-points, with a search for the band edges over many further k-points): 39 s on 16 vCPUs (Intel Xeon).", "HSE06+SOC single point with band energies (18 atoms, 64 k-points, bands at 1 k-point): 61 min on 8 vCPUs (Intel Xeon).", "Together these used 9.6 vCPU-hours."]}}